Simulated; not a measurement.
{"material": "LaRu₂ on ZnO(10-10)", "family": "contacts to zinc oxide and gallium oxide", "design": {"semiconductor": "ZnO", "face": "(10-10)", "contact": "LaRu2"}, "name": "LaRu₂ on ZnO(10-10)", "semiconductor": "ZnO", "semiconductor_face": "(10-10)", "contact": "LaRu2", "contact_structure": "relaxed from COD 1523459", "contact_space_group": "Fd-3m", "spin": "none, so any magnetic order is left out", "terminating_element": null, "segregated_element": null, "method": "Periodic cells of alternating semiconductor and contact, each with two interfaces and its own orientation of the contact, which takes the strain. The learned potential PET-MAD chose each cell's endings and arrangement. Our DFT code then relaxed all but the semiconductor's middle in r²SCAN (PAW, 480 eV). A barrier joins r²SCAN's Fermi level to the bulk's HSE06 band edges through the electrostatic potential in that middle, with spin–orbit coupling in the valence edge. It and the interface energy are means of the cell's two interfaces. The interface energy is against the bulk semiconductor and the strained contact, whose strain energy is the learned potential's, at the chemical potentials given, and against the pure element for any added atoms. A relaxation has settled once its forces are under 0.12 eV/Å and the next step promises under 0.03 eV, or once they are under 0.35 eV/Å and two steps have gained under 0.03 eV.", "check_against_measurements": {"summary": "This method failed its comparison with measurements on such contacts. Against published electron barriers of 28 contacts on ZnO and β-Ga₂O₃, it was 0.57 eV off (root mean square), and 0.28 eV too low on average. The difference between two contacts was 0.75 eV off, which is worse than the 0.25 eV of predicting none, as it makes barriers vary with the metal far more than measured ones do. Compounds and interface energies are unchecked. That comparison came before the search was made to favour stoichiometric faces, and a rerun of most of its cases was still worse than predicting none. The calculated gaps of ZnO and β-Ga₂O₃ are only 2.50 and 4.19 eV, against a measured 3.35 (as quoted in Allen's thesis, University of Canterbury, 2008) and 4.88 (as quoted by Mock et al., Physical Review B 96, 245205, 2017), so hole barriers are probably too low. So these values are this method's, and aren't known to be a real contact's.", "properties": {}}, "notes": ["every interface is clean and at 0 K; the search lets the outer 3 to 4 Å of each crystal mix, which for a reactive metal can take up most or all of the contact, as that may be only 11 Å thick", "the search is short and can miss the lowest arrangement, and the barriers have no image lowering or band bending", "the k-mesh is shifted to leave out the zone's centre, so states at a band's very edge aren't sampled; a negative barrier means that the Fermi level lies in the band, and its size is rough", "VASP supplied the band edges' small steps from the k-mesh to the true extrema, and the spin–orbit shift"], "caution": "Some of these results are doubtful; see the notes after them.", "electron_barrier_eV": -0.47, "hole_barrier_eV": 2.97, "hse06_band_gap_eV": 2.5, "interface_energy_J_per_m2": -2.83, "values_are": "means over the cells", "cells_without_a_result": 0, "barrier_standard_error_eV": 0.74, "barrier_standard_error_is": "from the difference between a cell's two interfaces", "chemical_potentials_against_the_elements_eV": {"Zn": -1.64, "O": -1.64, "La": -0.15, "Ru": -0.08}, "cells": [{"contact_face": "(111)", "contact_strains_percent": [3.4, -3.7], "area_angstrom2": 50.8, "formula": "La17O47Ru26Zn41", "electron_barrier_eV": -0.47, "hole_barrier_eV": 2.97, "interface_energy_J_per_m2": -2.83, "rough_electron_barriers_at_the_semiconductors_upper_and_lower_faces_from_the_field_in_its_middle_eV": [-1.21, 0.28], "depth_of_the_deepest_atom_whose_bonding_differs_from_the_bulks_angstrom": 3.8, "k_mesh": [6, 4, 1], "largest_force_eV_per_angstrom": 0.112, "relaxation_settled": true, "thickest_mixed_layer_angstrom": 1.8, "contact_atoms": 43, "contact_atoms_over_3.6_angstrom_from_the_semiconductors": 29, "structure_from_the_learned_potential": {"lattice_angstrom": [[0.0, 5.226, 0.0], [-9.716, 0.0, 0.0], [0.41, 2.412, 37.634]], "species": ["Ru", "Ru", "Ru", "Ru", "Ru", "Ru", "La", "Ru", "Ru", "La", "La", "O", "O", "La", "O", "O", "Zn", "O", "Zn", "Zn", "Zn", "O", "Zn", "O", "O", "O", "O", "O", "Zn", "Zn", "Zn", "Zn", "O", "Zn", "O", "Zn", "O", "Zn", "O", "Zn", "O", "Zn", "O", "Zn", "O", "Zn", "O", "Zn", "O", "Zn", "O", "Zn", "O", "Zn", "O", "Zn", "O", "Zn", "O", "Zn", "O", "Zn", "O", "Zn", "O", "Zn", "O", "Zn", "O", "Zn", "O", "Zn", "O", "Zn", "O", "Zn", "O", "Zn", "O", "Zn", "Zn", "O", "O", "Zn", "Zn", "O", "O", "Zn", "O", "Zn", "O", "La", "O", "Zn", "O", "Zn", "O", "O", "Zn", "O", "La", "O", "La", "Ru", "La", "La", "Ru", "Ru", "Ru", "Ru", "Ru", "Ru", "Ru", "La", "La", "Ru", "Ru", "La", "La", "Ru", "Ru", "Ru", "Ru", "Ru", "Ru", "La", "La", "Ru", "Ru", "La", "La"], "cartesian_positions_angstrom": [[-6.888, 5.171, -13.752], [-1.789, 2.63, -13.703], [-4.496, 1.247, -13.697], [-4.549, 4.07, -13.656], [-9.361, 1.362, -13.487], [-9.342, 3.909, -13.499], [-6.865, 2.535, -12.258], [-3.475, 2.703, -11.978], [-8.551, 5.117, -11.561], [-1.849, 5.238, -11.175], [-5.375, 5.266, -10.529], [-1.904, 2.787, -10.455], [-7.352, 3.736, -10.329], [-9.354, 2.554, -9.706], [-0.034, 0.117, -9.671], [-3.37, 0.434, -9.376], [-3.512, 2.518, -9.296], [-6.901, 1.068, -9.155], [-5.966, 2.744, -9.104], [-0.01, 5.152, -7.578], [-3.252, 5.158, -7.484], [-3.192, 3.165, -7.467], [-6.572, 0.126, -7.427], [-9.68, 3.172, -7.497], [-6.456, 3.382, -7.339], [-1.602, 0.571, -6.617], [-4.867, 0.647, -6.561], [-8.22, 0.652, -6.528], [-1.584, 2.552, -6.528], [-8.067, 2.624, -6.484], [-4.814, 2.625, -6.469], [-4.859, 0.021, -4.669], [-4.852, 3.27, -4.64], [-1.615, 0.002, -4.687], [-1.615, 3.238, -4.696], [-8.106, 0.012, -4.652], [-8.096, 3.262, -4.651], [-6.478, 2.62, -3.74], [-6.478, 0.64, -3.74], [-3.239, 2.62, -3.74], [-3.239, 0.64, -3.74], [0.0, 2.62, -3.74], [0.0, 0.64, -3.74], [-3.239, 0.008, -1.87], [-3.239, 3.253, -1.87], [0.0, 0.008, -1.87], [0.0, 3.253, -1.87], [-6.478, 0.008, -1.87], [-6.478, 3.253, -1.87], [-4.858, 2.62, -0.935], [-4.858, 0.64, -0.935], [-1.619, 2.62, -0.935], [-1.619, 0.64, -0.935], [-8.097, 2.62, -0.935], [-8.097, 0.64, -0.935], [-1.619, 0.008, 0.935], [-1.619, 3.253, 0.935], [-8.097, 0.008, 0.935], [-8.097, 3.253, 0.935], [-4.858, 0.008, 0.935], [-4.858, 3.253, 0.935], [-3.239, 2.62, 1.87], [-3.239, 0.64, 1.87], [0.0, 2.62, 1.87], [0.0, 0.64, 1.87], [-6.478, 2.62, 1.87], [-6.478, 0.64, 1.87], [0.0, 0.008, 3.74], [0.0, 3.253, 3.74], [-6.478, 0.008, 3.74], [-6.478, 3.253, 3.74], [-3.239, 0.008, 3.74], [-3.239, 3.253, 3.74], [-1.611, 2.602, 4.667], [-1.63, 0.613, 4.753], [-8.149, 2.58, 4.542], [-8.096, 0.623, 4.707], [-4.814, 2.569, 4.551], [-4.845, 0.607, 4.709], [-4.769, 5.128, 6.535], [-1.623, 5.197, 6.615], [-1.564, 3.214, 6.569], [-8.212, 3.25, 6.495], [-8.131, -0.014, 6.587], [-6.542, 2.439, 6.532], [-4.78, 3.159, 6.568], [-6.416, 0.68, 7.289], [-3.099, 2.536, 7.473], [-0.012, 0.559, 7.579], [0.018, 2.539, 7.591], [-3.288, 0.55, 7.726], [-5.568, 1.819, 9.277], [-3.389, 3.092, 9.355], [-9.461, 5.101, 9.423], [-0.01, 3.118, 9.455], [-3.124, 5.016, 9.592], [-7.76, 0.73, 9.963], [-1.426, 0.179, 10.601], [-8.461, 2.387, 10.897], [-4.476, 0.598, 10.897], [-1.819, 2.504, 10.981], [-6.372, 3.032, 10.962], [-6.906, 5.041, 11.936], [-3.788, 5.11, 12.794], [-0.557, 5.101, 13.103], [-5.06, 2.489, 13.063], [-8.791, 2.546, 13.338], [-2.816, 3.742, 14.834], [-2.794, 1.109, 14.828], [-5.28, 5.09, 14.825], [-7.482, 1.166, 14.968], [-7.456, 3.832, 14.968], [-0.719, 2.432, 15.008], [-0.342, 5.041, 16.646], [-5.1, 2.48, 16.583], [-6.809, 5.116, 17.254], [-1.948, 2.435, 17.283], [-8.365, 2.417, 17.76], [-3.496, 5.041, 17.748], [-5.914, 3.748, 19.443], [-1.02, 1.192, 19.547], [-8.278, 4.979, 19.418], [-3.402, 2.39, 19.473], [-5.826, 1.185, 19.365], [-0.937, 3.735, 19.49], [-8.239, 2.441, 21.207], [-3.341, 5.073, 21.149], [-4.908, 2.524, 21.584], [-0.094, 5.122, 21.606], [-6.552, 5.094, 22.16], [-1.658, 2.476, 22.498]]}, "structure_relaxed_in_r2scan": {"lattice_angstrom": [[0.0, 5.226, 0.0], [-9.716, 0.0, 0.0], [0.711, 2.474, 37.773]], "species": ["Ru", "Ru", "Ru", "Ru", "Ru", "Ru", "La", "Ru", "Ru", "La", "La", "O", "O", "La", "O", "O", "Zn", "O", "Zn", "Zn", "Zn", "O", "Zn", "O", "O", "O", "O", "O", "Zn", "Zn", "Zn", "Zn", "O", "Zn", "O", "Zn", "O", "Zn", "O", "Zn", "O", "Zn", "O", "Zn", "O", "Zn", "O", "Zn", "O", "Zn", "O", "Zn", "O", "Zn", "O", "Zn", "O", "Zn", "O", "Zn", "O", "Zn", "O", "Zn", "O", "Zn", "O", "Zn", "O", "Zn", "O", "Zn", "O", "Zn", "O", "Zn", "O", "Zn", "O", "Zn", "Zn", "O", "O", "Zn", "Zn", "O", "O", "Zn", "O", "Zn", "O", "La", "O", "Zn", "O", "Zn", "O", "O", "Zn", "O", "La", "O", "La", "Ru", "La", "La", "Ru", "Ru", "Ru", "Ru", "Ru", "Ru", "Ru", "La", "La", "Ru", "Ru", "La", "La", "Ru", "Ru", "Ru", "Ru", "Ru", "Ru", "La", "La", "Ru", "Ru", "La", "La"], "cartesian_positions_angstrom": [[-6.872, 5.066, -13.828], [-1.742, 2.611, -13.751], [-4.432, 1.213, -13.683], [-4.459, 4.055, -13.691], [-9.343, 1.299, -13.553], [-9.322, 3.892, -13.561], [-6.864, 2.545, -12.32], [-3.354, 2.688, -11.994], [-8.518, 5.167, -11.597], [-1.762, 5.273, -11.196], [-5.313, 5.276, -10.624], [-1.858, 2.847, -10.409], [-7.282, 3.729, -10.36], [-9.322, 2.619, -9.682], [-0.006, 0.17, -9.614], [-3.359, 0.492, -9.398], [-3.511, 2.567, -9.308], [-6.806, 1.05, -9.21], [-5.949, 2.768, -9.112], [-0.012, 5.183, -7.59], [-3.256, 5.192, -7.524], [-3.19, 3.203, -7.452], [-6.553, 0.134, -7.481], [-9.681, 3.199, -7.462], [-6.468, 3.392, -7.33], [-1.61, 0.587, -6.614], [-4.861, 0.665, -6.563], [-8.198, 0.659, -6.544], [-1.591, 2.57, -6.533], [-8.067, 2.63, -6.476], [-4.818, 2.646, -6.484], [-4.859, 0.024, -4.687], [-4.851, 3.272, -4.638], [-1.616, 0.007, -4.699], [-1.617, 3.247, -4.686], [-8.104, 0.019, -4.672], [-8.098, 3.269, -4.639], [-6.478, 2.62, -3.74], [-6.478, 0.64, -3.74], [-3.239, 2.62, -3.74], [-3.239, 0.64, -3.74], [0.0, 2.62, -3.74], [0.0, 0.64, -3.74], [-3.239, 0.008, -1.87], [-3.239, 3.253, -1.87], [0.0, 0.008, -1.87], [0.0, 3.253, -1.87], [-6.478, 0.008, -1.87], [-6.478, 3.253, -1.87], [-4.858, 2.62, -0.935], [-4.858, 0.64, -0.935], [-1.619, 2.62, -0.935], [-1.619, 0.64, -0.935], [-8.097, 2.62, -0.935], [-8.097, 0.64, -0.935], [-1.619, 0.008, 0.935], [-1.619, 3.253, 0.935], [-8.097, 0.008, 0.935], [-8.097, 3.253, 0.935], [-4.858, 0.008, 0.935], [-4.858, 3.253, 0.935], [-3.239, 2.62, 1.87], [-3.239, 0.64, 1.87], [0.0, 2.62, 1.87], [0.0, 0.64, 1.87], [-6.478, 2.62, 1.87], [-6.478, 0.64, 1.87], [0.0, 0.008, 3.74], [0.0, 3.253, 3.74], [-6.478, 0.008, 3.74], [-6.478, 3.253, 3.74], [-3.239, 0.008, 3.74], [-3.239, 3.253, 3.74], [-1.611, 2.597, 4.68], [-1.627, 0.609, 4.754], [-8.155, 2.581, 4.556], [-8.091, 0.616, 4.728], [-4.809, 2.578, 4.572], [-4.85, 0.608, 4.722], [-4.775, 5.116, 6.555], [-1.618, 5.178, 6.617], [-1.566, 3.195, 6.58], [-8.206, 3.216, 6.518], [-8.122, -0.051, 6.613], [-6.542, 2.36, 6.527], [-4.8, 3.147, 6.591], [-6.413, 0.641, 7.373], [-3.116, 2.521, 7.468], [-0.014, 0.519, 7.604], [0.008, 2.499, 7.6], [-3.276, 0.538, 7.738], [-5.588, 1.804, 9.353], [-3.422, 3.081, 9.365], [-9.493, 5.048, 9.45], [-0.046, 3.067, 9.475], [-3.126, 5.002, 9.581], [-7.802, 0.647, 10.063], [-1.439, 0.156, 10.625], [-8.509, 2.34, 10.9], [-4.471, 0.542, 10.9], [-1.874, 2.472, 10.957], [-6.406, 2.92, 11.131], [-6.86, 5.024, 12.008], [-3.759, 5.099, 12.871], [-0.586, 5.101, 13.174], [-5.077, 2.456, 13.228], [-8.659, 2.53, 13.373], [-2.719, 3.701, 14.868], [-2.733, 1.116, 14.863], [-5.168, 5.037, 14.985], [-7.507, 1.079, 15.004], [-7.474, 3.908, 15.039], [-0.574, 2.417, 15.048], [-0.331, 5.011, 16.726], [-5.014, 2.405, 16.674], [-6.756, 5.007, 17.395], [-1.837, 2.389, 17.325], [-8.239, 2.382, 17.823], [-3.373, 5.016, 17.876], [-5.639, 3.671, 19.491], [-0.747, 1.196, 19.621], [-8.099, 4.993, 19.486], [-3.184, 2.428, 19.636], [-5.633, 1.14, 19.489], [-0.737, 3.6, 19.6], [-7.837, 2.406, 21.29], [-2.965, 5.056, 21.27], [-4.485, 2.416, 21.711], [0.345, 5.086, 21.672], [-6.175, 4.999, 22.247], [-1.238, 2.473, 22.613]]}}], "notes_on_the_results": {"known_limit": "This design's search didn't favour stoichiometric faces.", "notes": ["in cell 1 one or more of the contact's atoms have at least four O neighbours, as in their oxide, which the mixed layer's thickness can miss; the barrier is that of this reacted interface", "in cell 1 the two interfaces together hold much more O than the semiconductor's formula gives, as the search could add and remove atoms; a real contact with less O to draw on could have another barrier", "the chemical potentials given are in the middle of the range that the two crystals allow; the search could add or remove atoms at those, as if from a reservoir, and the interface energy includes what that gained; had the two crystals been their only source, with pure elements left over, the same cells would give about −1.2 J/m², or less if those elements reacted in turn", "at electron barriers under 0.37 eV the Fermi level is inside r²SCAN's own conduction band, whose electrons may hold the barrier up", "in its cell the two crystals have mixed, so the interface isn't abrupt: the barrier there is that of the mixed layer found, and not of the contact's own crystal and face, and the interface energy includes the heat of that reaction, as far as this thin cell and short search let it go", "the learned potential has this contact's own cell up to 5% from r²SCAN's, so its choice of cells, and the strain energy that the interface energy rests on, are less sure"]}, "run_times": ["structure search with the learned potential PET-MAD (131 atoms): 569 s on 16 vCPUs (AMD EPYC).", "r²SCAN relaxation in our DFT code (131 atoms): 703 s on 16 vCPUs (AMD EPYC).", "r²SCAN single point in our DFT code (131 atoms): 688 s on 16 vCPUs (AMD EPYC)."]}